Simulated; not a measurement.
{"material": "amorphous Ni₆₈Si₂₇W₅", "nominal_atomic_percent": {"Ni": 68.0, "Si": 27.0, "W": 5.0}, "how_its_cells_were_made": "The learned potential PET-MAD-S 1.6 cooled 6 melts of about 100 atoms (starting temperature 1800 to 1900 K) at 20 to 63 K/ps, with its pressure corrected to DFT's, to 45% of their starting temperature, and then to 300 K in a few ps. VASP, in r²SCAN at one k-point, without spin, then relaxed each glass's atoms and volume at 0 K. So fast a quench leaves more disorder than a real glass has, and the composition may really crystallise or unmix.", "cell": "Number 3 of 6. One cell's values scatter about the glass's.", "atoms_in_the_cell": {"Ni": 68, "Si": 27, "W": 5}, "structure": {"method": "A learned potential's quench, relaxed in r²SCAN by VASP.", "cubic_cell_side_angstrom": 10.376, "positions_angstrom": {"Ni": [[0.43, 6.03, 6.34], [8.06, 2.84, 6.35], [8.67, 5.15, 7.08], [3.4, 6.52, 1.63], [2.55, 0.84, 9.76], [5.98, 3.72, 1.97], [2.15, 5.71, 4.03], [9.61, 4.61, 4.66], [1.66, 0.09, 7.59], [4.09, 0.5, 7.58], [8.27, 10.29, 2.23], [7.15, 8.11, 1.68], [9.35, 9.75, 4.44], [4.55, 2.58, 9.13], [6.92, 1.96, 0.33], [9.26, 1.71, 0.58], [8.38, 1.77, 4.07], [7.11, 7.11, 7.42], [3.47, 2.63, 1.75], [3.89, 7.3, 4.99], [5.95, 10.12, 1.26], [7.89, 6.13, 3.26], [6.42, 4.01, 9.82], [6.18, 0.41, 9.09], [10.03, 3.19, 2.59], [10.21, 5.74, 10.02], [3.16, 9.79, 4.43], [1.61, 8.02, 5.37], [4.56, 0.94, 2.99], [0.43, 2.01, 8.91], [4.31, 9.47, 9.7], [6.22, 4.65, 7.34], [10.2, 5.65, 2.33], [8.33, 4.27, 1.01], [1.0, 9.27, 3.2], [7.88, 5.92, 9.33], [3.13, 8.53, 7.36], [8.11, 9.22, 8.2], [0.15, 2.03, 5.07], [6.25, 7.07, 5.16], [6.15, 2.95, 4.51], [1.3, 7.09, 8.5], [6.56, 0.14, 4.2], [7.5, 9.07, 5.96], [4.78, 6.82, 7.23], [1.82, 4.52, 1.77], [10.07, 8.97, 6.69], [9.46, 8.11, 2.39], [5.08, 9.19, 5.71], [2.0, 1.23, 3.39], [1.29, 1.87, 1.25], [6.46, 0.79, 6.64], [9.28, 8.15, 10.05], [3.67, 2.97, 4.26], [1.08, 4.45, 8.27], [5.39, 6.25, 3.14], [3.66, 7.11, 9.57], [6.46, 8.07, 9.66], [6.28, 5.97, 0.93], [4.62, 2.84, 6.63], [2.16, 4.01, 6.02], [8.71, 7.06, 5.47], [8.43, 1.25, 8.49], [2.53, 1.54, 5.82], [4.21, 4.64, 0.31], [5.05, 8.69, 3.19], [2.37, 3.27, 10.0], [3.66, 4.75, 8.09]], "Si": [[7.49, 8.45, 3.8], [10.15, 0.96, 2.87], [6.5, 2.51, 8.07], [2.71, 7.86, 3.25], [7.27, 5.04, 5.3], [7.99, 10.05, 0.01], [8.73, 0.61, 6.23], [4.67, 1.02, 5.25], [10.15, 10.14, 8.69], [1.47, 3.5, 3.87], [9.4, 7.12, 7.93], [2.12, 9.0, 9.41], [4.99, 7.96, 1.0], [1.1, 10.27, 5.35], [4.57, 1.21, 0.43], [7.93, 3.82, 3.22], [2.17, 5.52, 10.03], [6.7, 1.63, 2.53], [0.08, 6.96, 4.1], [2.55, 2.47, 7.87], [3.98, 4.61, 2.72], [2.61, 6.26, 6.67], [5.69, 9.02, 7.76], [5.56, 5.93, 9.13], [8.55, 6.51, 1.04], [10.23, 3.52, 6.71], [0.2, 3.63, 0.33]], "W": [[4.65, 5.01, 5.36], [8.75, 3.59, 8.97], [1.18, 7.53, 1.0], [3.05, 9.81, 1.62], [0.42, 10.0, 0.77]]}}, "density": {"method": "The volume that VASP's r²SCAN gave after the learned potential's quench.", "known_error": "Against 31 measured amorphous metals it was 3% high on average, and its root-mean-square error in a change was 9%.", "g_per_cm3": 8.43}, "resistivity": {"method": "Calculated by the Kubo–Greenwood formula, in r²SCAN without spin, by our plane-wave PAW DFT code, at 500 eV on a shifted 3×3×3 mesh. The formula's delta function is broadened to a half-width of 0.1 eV at 1/e of its height. The conductivity is averaged over the axes. The structure is VASP's relaxed one, with no thermal motion, so the temperature enters only by the Fermi function. Spin–orbit coupling, localisation beyond the cell, and a real sample's impurities, voids and surfaces are left out.", "known_error": "It narrowly missed our bar on 93 measured amorphous metals with under 40% of Mn, Fe and Co. It was about 10% low on average, and the root-mean-square error of the logarithm was 26% (32% among films), against 53% for one constant. By a split made afterwards, the 71 that are based on transition metals give 21% against 28%, with 83% of clearly different pairs in the right order, where our bar is 85%. All ten that measure over 300 µΩ cm came out at 0.4 to 0.7 of that. Only one of the 93 held nitrogen, and none was a boride or phosphide of an early transition metal.", "at_300_k_microohm_cm": 152.0, "at_other_broadenings_microohm_cm": {"0.05 eV": 166.0, "0.2 eV": 147.0, "0.4 eV": 151.0}, "notes_on_the_results": {"cautions": ["Among the checked alloys that were calculated at 100 to 200 µΩ cm, one constant did as well as this method (22%), so a small difference from another such alloy may not be real."]}}, "density_of_states": {"method": "Our sums over the same levels, in r²SCAN without spin, by our plane-wave PAW DFT code, each broadened by exp(−x²/s²) with s = 0.15 eV, and counting both spins.", "known_error": "It wasn't checked against measurements. A measured Sommerfeld coefficient is larger than the bare one, by the electrons' coupling to vibrations and spins.", "at_the_fermi_level_per_ev_and_atom": 0.6}, "run_times": ["r²SCAN ground state and Kubo–Greenwood sums in our DFT code (100 atoms): 159 s on 16 vCPUs (AMD EPYC)."]}